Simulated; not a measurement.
{"formula": "SbAsS3", "space_group": "Pnma", "property": "electronic permittivity and Born charges", "method": {"name": "HSE06 perturbation theory, with the ions held, on the structure from r²SCAN+rVV10", "program": "dft", "known_error": "In our tests of HSE06 on 19 crystals without moments, the electronic permittivity was typically 2% from the measured one, and at worst 35% too low."}, "notes": ["Those differ slightly, which adds to the error of any difference between the runs, and can by itself fail a check.", "The indices and the reflectance, at normal incidence, hold well below the gap and above the vibrations, and the polarisability is by Clausius and Mossotti's relation. A single permittivity is a mean over directions, and the single index and the reflectance follow from the mean electronic permittivity. The principal indices are listed lowest first, and the birefringence is their spread.", "Tensors have x along a and y in the plane of a and b, and a Born tensor is that of the atom at its site's listed position, with a row for each direction of the field. An element's sites are numbered in the structure's order.", "The values leave out spin–orbit coupling.", "The remaining notes are on the crystal's structure and ground state.", "The gap in r²SCAN+rVV10 is typically 20 to 30% too narrow, by our tests."], "caution": "Some of these results are doubtful; see the notes after them.", "structure": {"cell": {"a": 11.289, "b": 3.71, "c": 11.301}, "sites": [["Sb", "4c", 0.175, 0.25, 0.025], ["As", "4c", 0.0451, 0.25, 0.6256], ["S", "4c", 0.1185, 0.25, 0.4399], ["S", "4c", 0.3207, 0.25, 0.196], ["S", "4c", 0.4353, 0.25, 0.6268]], "relaxed_in": "r²SCAN+rVV10", "starting_structure": "a calculated one from the Alexandria database"}, "values": {"electronic_permittivity": 10.2, "refractive_index": 3.2, "principal_refractive_indices": [2.553, 3.357, 3.596], "birefringence": 1.043, "reflectance_below_the_gap": 0.274, "electronic_polarisability_Å3_per_formula_unit": 21.3, "electronic_permittivity_tensor": [[11.3, 0, 0], [0, 12.9, 0], [0, 0, 6.52]], "born_charges_e": [{"site": "Sb", "mean": 4.11, "tensor": [[6.19, 0, 1.06], [0, 4.74, 0], [-0.08, 0, 1.39]]}, {"site": "As", "mean": 4.34, "tensor": [[3.53, 0, 0.54], [0, 7.1, 0], [0.39, 0, 2.38]]}, {"site": "S1", "mean": -2.81, "tensor": [[-3.24, 0, -0.64], [0, -3.56, 0], [-0.65, 0, -1.62]]}, {"site": "S2", "mean": -2.87, "tensor": [[-3.1, 0, -0.88], [0, -4.52, 0], [0.22, 0, -0.97]]}, {"site": "S3", "mean": -2.77, "tensor": [[-3.37, 0, -0.58], [0, -3.76, 0], [-0.44, 0, -1.18]]}]}, "ground_state": {"method": "r²SCAN+rVV10", "program": "dft", "energy_above_hull_meV_per_atom": 36, "magnetic_order": "none"}, "notes_on_the_results": {"notes": ["The field's k-mesh was a little too coarse. So HSE06's response is corrected by two thirds of the change that r²SCAN shows from that mesh to a converged one, since HSE06's electronic permittivity changed by about that share in our tests. Uncorrected, the mean electronic permittivity is 10.08.", "Where the gap without exact exchange is narrow or closed, as it is here, HSE06's electronic permittivity can be far off.", "The structure's stability wasn't tested in HSE06. In r²SCAN+rVV10 a vibration at Γ is imaginary, at 50i cm⁻¹."]}, "run_times": {"this_property": ["HSE06 single point (20 atoms, 12 k-points): 34 s on 16 vCPUs (AMD EPYC).", "HSE06 DFPT permittivity and Born charges with their ground state, 2 runs (20 atoms): 23 min (12 k-points) and 5.6 h (48 k-points) on 32 vCPUs (AMD EPYC).", "r²SCAN DFPT permittivity and Born charges with their ground state, 2 runs (20 atoms): 2.1 min (12 k-points) and 6.4 min (48 k-points) on 16 vCPUs (AMD EPYC).", "r²SCAN DFPT permittivity and Born charges with their ground state (20 atoms, 32 k-points, further k-points of its own for the field's response): 3.2 min on 4 vCPUs (Intel Xeon 6975P-C).", "Together these used 192 vCPU-hours."]}}